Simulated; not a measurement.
{"formula": "Rh10BP4", "space_group": "R-3m", "property": "Bader charges", "method": {"name": "r²SCAN, with Bader's analysis of the density", "program": "our DFT code", "known_error": "In our tests on over 100 crystals, our DFT code's and VASP's mean charges of an element differed by 0.01 e in the median, and by about 0.3 e at most, in perchlorates, where our DFT code's match a calculation with all the electrons."}, "notes": ["A Bader charge is not an oxidation state: in a salt it's usually smaller, and in an alloy it also counts how the atoms share the space.", "Our own script averages the atoms' charges, and gives any maximum of the density on a bond between two like atoms of a non-metal or metalloid to those atoms.", "Electrons between the atoms, as in an electride, count as an atom's unless the density has a maximum there."], "structure": {"cell": {"a": 3.902, "c": 46.186}, "sites": [["Rh", "6c", 0, 0, 0.0468], ["Rh", "6c", 0, 0, 0.1495], ["Rh", "6c", 0, 0, 0.2524], ["Rh", "6c", 0, 0, 0.347], ["Rh", "6c", 0, 0, 0.4485], ["B", "3a", 0, 0, 0], ["P", "6c", 0, 0, 0.201], ["P", "6c", 0, 0, 0.3967]], "relaxed_in": "r²SCAN", "starting_structure": "a calculated one, made by putting other elements into a structure from the Materials Project or the Crystallography Open Database and relaxing it with the learned potential PET-OMat"}, "values": {"mean_charges_e": {"Rh": -0.04, "B": 0.08, "P": 0.09}, "mean_basin_volumes_Å3": {"Rh": 15.0, "B": 7.2, "P": 11.5}}, "ground_state": {"method": "r²SCAN", "program": "our DFT code", "energy_above_hull_meV_per_atom": 38, "magnetic_order": "none"}, "run_times": {"this_property": ["Our DFT code, r²SCAN single point with Bader charges (15 atoms, 578 k-points): 17 s on 16 vCPUs (AMD EPYC)."]}}